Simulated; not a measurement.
{"formula": "HfNBr", "space_group": "Pmmn", "property": "lattice thermal conductivity", "of": {"temperature_K": 600}, "method": {"name": "the phonons' Boltzmann equation with three-phonon, four-phonon and isotope scattering, and wave-like tunnelling between branches, on forces from r²SCAN+rVV10", "program": "The DFT code, phono3py 4.13 and FourPhonon 1.3, with our own scripts for the force constants", "known_error": "In our test of r²SCAN+rVV10 near 300 K on 14 crystals of layers or chains, and none of molecules, it was typically a factor of 1.4 from the measured value, and mostly too high."}, "notes": ["The conductivity is a mean over directions, for the perfect lattice as it is at 0 K, whether or not that survives to this temperature.", "The force constants were fitted to the forces in 156 randomly displaced supercells, with Born charges found by perturbation theory with r²SCAN.", "Across weak bonds the value is the least sure: in three layered crystals, other random supercells moved it by 11 to 24%, and the ratio of the best direction to the worst by up to 37%.", "The strongest bonds set the cubic forces' share, which says little of a loosely held atom.", "The carriers' medians are weighted by the heat that each mode carries, and that of the free path needn't be the product of the other two. These medians follow whichever modes still carry the heat, so more scattering can raise them.", "The carriers' speed along a direction is only its part that way, and the figures that name no direction are of the mean.", "Branches are counted from the lowest at each wavevector.", "The phonons' mesh has 1,995 wavevectors, and a listed mode's share of the heat is that of all its equivalent wavevectors together. The modes nearest Γ also stand for the longer waves that the mesh misses, so their shares, and those of the lowest frequencies, depend on the mesh. The four-phonon rates are sampled at random, so the lifetime and share of a mode that is scattered mostly that way can be far off.", "Tunnelling between branches is in the conductivity, and is left out of the shares of the heat and of the medians.", "Wavevectors q are in the reciprocal axes of the conventional cell.", "The values leave out spin–orbit coupling.", "The remaining notes are on the crystal's structure and ground state.", "A real form can lie above another if it is made at high pressure or temperature. DFT can also misrank two forms, as r²SCAN puts rutile above anatase, and hcp Co above bcc.", "The gap in r²SCAN+rVV10 is typically 20 to 30% too narrow, by our tests."], "caution": "Some of these results are doubtful; see the notes after them.", "values": {"conductivity_W_per_m_K": 4.3, "conductivity_by_axis_W_per_m_K": {"a": 6.7, "b": 5.7, "c": 0.45}, "isotopically_pure_conductivity_W_per_m_K": 4.3, "conductivity_in_100_nm_grains_W_per_m_K": 3.4, "conductivity_by_axis_within_one_100_nm_grain_W_per_m_K": {"a": 5.3, "b": 4.6, "c": 0.33}, "frequency_below_which_heat_is_carried_in_100_nm_grains_cm-1": {"50%": 109, "90%": 539}, "percent_of_heat_by_the_lowest_three_branches_in_100_nm_grains": 34, "lattice_thermal_diffusivity_mm2_per_s": 2.3, "isochoric_heat_capacity_MJ_per_m3_K": 1.86, "heat_carriers": {"median_free_path_nm": 7.0, "median_speed_km_per_s": 2.5, "median_lifetime_ps": 3.7, "percent_of_heat_capacity_that_carries_half_the_heat": 6.2}, "heat_carriers_along_the_best_direction": {"median_speed_km_per_s": 2.1, "median_lifetime_ps": 3.9, "percent_of_heat_capacity_that_carries_half_the_heat": 3.8}, "heat_carriers_along_the_worst_direction": {"median_speed_km_per_s": 1.3, "median_lifetime_ps": 26, "percent_of_heat_capacity_that_carries_half_the_heat": 0.1}, "frequency_below_which_heat_is_carried_cm-1": {"50%": 89, "90%": 514}, "percent_of_heat_by_frequency_cm-1": {"0 to 100": 56, "100 to 200": 21, "200 to 300": 3, "300 to 400": 0, "400 to 500": 9, "500 to 600": 6, "600 to 700": 3, "over 700": 3}, "percent_of_heat_by_branch": {"1": 9, "2": 18, "3": 18, "4": 8, "5": 10, "6": 3, "7 to 18": 35}, "modes_that_carry_the_most_heat": [{"branch": 2, "at": "q = (0, 1/15, 0)", "equivalent_wavevectors": 2, "frequency_cm-1": 18, "speed_km_per_s": 3.3, "lifetime_ps": 170, "percent_of_heat": 2.9}, {"branch": 2, "at": "q = (1/19, 0, 0)", "equivalent_wavevectors": 2, "frequency_cm-1": 17, "speed_km_per_s": 3.2, "lifetime_ps": 160, "percent_of_heat": 2.3}, {"branch": 2, "at": "q = (0, 1/15, 1/7)", "equivalent_wavevectors": 4, "frequency_cm-1": 20, "speed_km_per_s": 3.1, "lifetime_ps": 80, "percent_of_heat": 2.0}, {"branch": 3, "at": "q = (1/19, 0, 1/7)", "equivalent_wavevectors": 4, "frequency_cm-1": 27, "speed_km_per_s": 4.8, "lifetime_ps": 33, "percent_of_heat": 2.0}, {"branch": 3, "at": "q = (1/19, 0, 0)", "equivalent_wavevectors": 2, "frequency_cm-1": 25, "speed_km_per_s": 5.1, "lifetime_ps": 47, "percent_of_heat": 1.6}, {"branch": 2, "at": "q = (1/19, 0, 1/7)", "equivalent_wavevectors": 4, "frequency_cm-1": 18, "speed_km_per_s": 3.0, "lifetime_ps": 66, "percent_of_heat": 1.5}, {"branch": 2, "at": "q = (1/19, 1/15, 1/7)", "equivalent_wavevectors": 8, "frequency_cm-1": 22, "speed_km_per_s": 2.5, "lifetime_ps": 33, "percent_of_heat": 1.0}, {"branch": 2, "at": "q = (1/19, 1/15, 0)", "equivalent_wavevectors": 4, "frequency_cm-1": 21, "speed_km_per_s": 2.6, "lifetime_ps": 48, "percent_of_heat": 0.8}], "heat_capacity_weighted_anharmonic_linewidth_percent_of_frequency": 3.8, "that_linewidth_without_four_phonon_scattering_percent": 2.1, "cubic_forces_at_classical_thermal_displacements_percent_of_harmonic": 18, "four_phonon_percent_of_heat_carrying_phonons_scattering": 23, "tunnelling_percent_of_conductivity": 3}, "structure": {"origin_choice": 2, "cell": {"a": 3.558, "b": 4.099, "c": 8.638}, "sites": [["Hf", "2a", 0.25, 0.25, 0.0998], ["N", "2b", 0.25, 0.75, 0.0354], ["Br", "2b", 0.25, 0.75, 0.6605]], "relaxed_in": "r²SCAN+rVV10", "starting_structure": "a measured one from the Crystallography Open Database"}, "ground_state": {"method": "r²SCAN+rVV10", "program": "dft", "energy_above_hull_meV_per_atom": 22, "magnetic_order": "none"}, "notes_on_the_results": {"notes": ["The conductivity would be 55% higher without four-phonon scattering, and 3% lower in the relaxation-time approximation. The rise without four-phonon scattering is more than those collisions' share suggests, partly since it rests on modes with little other scattering, which are sampled coarsely.", "Our own correction for the longest sound waves, which phono3py's mesh samples poorly, gives 7% of the conductivity.", "The grains' walls are taken to scatter every phonon. The conductivity in grains includes 0.13 W/(m K) of tunnelling, which was calculated again with the walls' scattering added to the modes' widths. The values by axis within one grain include tunnelling.", "Tunnelling isn't calculated again for the mean values without four-phonon scattering and with one isotope of each element, but is held at 0.13 W/(m K).", "By the fitted force constants, the lowest optical mode at Γ is 58 cm⁻¹, moving the atoms mostly along b, with 71% of its kinetic energy on Br and 28% on Hf; and the lowest mode of the waves that double the cell, at q = (0, 0, 1/2), is 18 cm⁻¹, moving the atoms mostly along b, with 75% of its kinetic energy on Hf and 19% on Br. Under 40 cm⁻¹ the fit can be off by tens of cm⁻¹, and can hide a weak instability. A mode can be low because its atoms are heavy, so these shares needn't show which atom is held most loosely.", "A separate calculation of its harmonic spectrum, by frozen waves, found no imaginary mode at its own wavevectors.", "The remaining notes are on the crystal's structure and ground state.", "The crystal lies 22 meV per atom above another structure of this formula, one from the Materials Project in space group R-3m."]}, "run_times": {"this_property": ["Drawing of randomly displaced supercells: 1 s on 4 vCPUs (AMD EPYC).", "r²SCAN+rVV10 single point, 158 runs: from 8 s (18 atoms, 8 k-points) to 29 s (30 atoms, 8 k-points) on 4 vCPUs (AMD EPYC), summing to 47 min.", "r²SCAN+rVV10 single point, 2 runs (30 atoms, 10 k-points): 9 to 12 s each on 16 vCPUs (AMD EPYC).", "r²SCAN DFPT permittivity and Born charges with their ground state (6 atoms, 120 k-points, further k-points of its own for the field's response): 57 s on 4 vCPUs (AMD EPYC).", "phono3py and FourPhonon, phonon Boltzmann transport with three-phonon scattering and randomly sampled four-phonon processes, after a fit of force constants to given forces (6 atoms, 1,995 three-phonon q-points): 4.6 min on 16 vCPUs (AMD EPYC).", "Together these used 4.5 vCPU-hours."]}}